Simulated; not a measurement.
{"formula": "Ta5FeRu6", "space_group": "Immm", "property": "magnetic ground state among collinear orders", "method": {"name": "r²SCAN", "program": "dft", "known_error": "On metals of V to Ni other than oxides and halides in our tests, it told rightly whether a magnet has a net moment or is an antiferromagnet in 82 of 96, made strong magnets' net moments 14% too large on average, and gave moments to 13 of 22 that have no magnetic order. Its competing phases and elements may have used any of our builds. Put on one zero, their energies agreed within 0.13 meV per atom in nine of ten, but about one magnetic run in fifty ended in another state."}, "notes": ["The moments are spins alone, and a site's is that within a sphere whose radius is about 0.4 of its atom's shortest bond.", "A label such as Ta2 counts that element's sites, in the structure's order.", "The values with spin–orbit coupling rest on a further run, with no atom moved and the spins started along c. All the others leave it out.", "r²SCAN puts the magnetic metals Cr, Fe and Co too low in energy beside many of their compounds, so one that has been made can seem unstable, most of all where that element is among its competing phases.", "Plain r²SCAN's moments in the antiferromagnetic metals that we tested were about right where the measured ones are large, but 1 to 2 μB too high where those are about 2 μB or less. Plain r²SCAN also gives moments, small or large, to many metals that have no magnetic order."], "caution": "Some of these results are doubtful; see the notes after them.", "structure": {"cell": {"a": 4.286, "b": 6.744, "c": 12.76}, "sites": [["Ta", "2a", 0, 0, 0], ["Ta", "4i", 0, 0, 0.3553], ["Ta", "4j", 0.5, 0, 0.1783], ["Fe", "2d", 0.5, 0, 0.5], ["Ru", "4h", 0, 0.2754, 0.5], ["Ru", "8l", 0, 0.2347, 0.1674]], "relaxed_in": "r²SCAN", "starting_structure": "a calculated one from the Alexandria database"}, "values": {"magnetic_order": "antiferromagnetic", "kind_of_order_is_decided_in_this_method": true, "net_moment_μB_per_formula_unit": 0.0, "site_moments_μB": {"Ta2": [0.15, -0.15], "Ta3": [0.03, -0.03], "Fe": [2.97, -2.97], "Ru1": [0.03, -0.03], "Ru2": [0.08, -0.08, 0.05, -0.05]}, "with_spin_orbit": {"sizes_of_spin_moments_μB": {"Fe": 2.97}}, "without_it_on_the_same_k_points": {"sizes_of_spin_moments_μB": {"Fe": 2.97}}, "list_of_orders": [{"order": "the ground state's order (spins opposed in none of the Fe–Fe pairs at 4.29 Å, all at 6.75 Å and half at 7.52 Å)", "energy_meV_per_magnetic_atom": -25}, {"order": "spins opposed in none of the Fe–Fe pairs at 4.29 Å, none at 6.75 Å and all at 7.52 Å", "energy_meV_per_magnetic_atom": -8.7}, {"order": "parallel spins", "energy_meV_per_magnetic_atom": 0}, {"order": "spins opposed in all of the Fe–Fe pairs at 4.29 Å, all at 6.75 Å and half at 7.52 Å", "energy_meV_per_magnetic_atom": 53}]}, "ground_state": {"method": "r²SCAN", "program": "dft", "energy_above_hull_meV_per_atom": 37}, "notes_on_the_results": {"notes": ["By their coarse meshes of k-points, the list's energies can be several meV off.", "Spins are parallel out to 4.29 Å, and opposed in all of the Fe–Fe pairs at 6.74 Å and in half at 7.53 Å. The spins form alternating (011) layers, 6.0 Å apart.", "This is the lowest state found from six collinear starts. The list's distances and energies, per Fe, are from rougher runs with fewer k-points, on the structure relaxed from parallel spins. With the two compared states relaxed and with the full k-points, this state lies 31 meV per Fe below parallel spins. The list leaves out further states, from +78 up."]}}